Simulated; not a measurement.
{"formula": "ZrTi3", "space_group": "Pmm2", "property": "orbital make-up of the electronic states", "method": {"name": "r²SCAN, with Löwdin's projections of the states", "program": "our DFT code", "known_error": "In our tests on 61 crystals, our DFT code and VASP agreed within 0.05 eV on a centre and 1 point on a share nine times in ten, but another choice of orbitals often changes a share by 10 to 60% of itself, and typically moves a centre by 0.1 eV, or by 0.3 for an early metal's d and 0.7 for a metal's p."}, "notes": ["Our DFT code projects the states on free atoms' orbitals, made orthogonal by Löwdin's method, and our own script averages over energy, so counts and shares are approximate.", "A shell's centre is the mean energy of the middle 80% of its filled states, over all its element's atoms, and its marks are the means around their 10% and 90% points. Its count includes its share of the bonds, so a formally empty shell has one too.", "Energies are from the Fermi level, and states are counted down to −17 eV. A shell may have gaps between its marks, so its centre is a mean and needn't be a level. Weight in a distant band can pull a mark far out, and the centre too.", "Densities of states are of both spins, and are converged to about 5%, except beside narrow peaks and in dips. Those at the Fermi level are averaged over about 0.1 eV, so beside a steep edge they take in its tail.", "The rest of the states lies in shells that aren't named, such as most elements' outer s, or in no orbital, as between the atoms. Most metals' empty p shells aren't projected on, so their neighbours' counts and shares take in part of that weight."], "caution": "The crystal's structure or ground state is in some doubt; see the notes after the results.", "values": {"filled_shells": {"Zr 4d": {"electrons_per_atom": 3.3, "centre_eV": -1.72, "lower_mark_eV": -3.0, "upper_mark_eV": -0.5}, "Ti 3d": {"electrons_per_atom": 2.9, "centre_eV": -1.33, "lower_mark_eV": -2.6, "upper_mark_eV": -0.4}}, "states_at_the_fermi_level_per_eV_per_atom": 0.88, "mean_states_per_eV_per_atom_in_ranges_from_the_fermi_level": {"−1.5 to 0 eV": 1.2, "−0.3 to 0 eV": 0.74, "0 to 0.3 eV": 1.43, "0 to 1.5 eV": 1.91}, "shares_at_the_fermi_level_percent": {"Ti 3d": 72, "Zr 4d": 17, "the rest": 10}, "states_at_the_fermi_level_per_eV_per_atom_of_its_element": {"Zr 4d": 0.62, "Ti 3d": 0.85}}, "structure": {"cell": {"a": 3.035, "b": 4.765, "c": 5.225}, "sites": [["Zr", "1a", 0, 0, 0], ["Ti", "1b", 0, 0.5, 0.3484], ["Ti", "1c", 0.5, 0, 0.5038], ["Ti", "1d", 0.5, 0.5, 0.8282]], "relaxed_in": "r²SCAN", "starting_structure": "a calculated one from the Alexandria database"}, "ground_state": {"method": "r²SCAN", "program": "our DFT code", "energy_above_hull_meV_per_atom": 71, "magnetic_order": "none"}, "notes_on_the_results": {"notes": ["Within 1.5 eV of the Fermi level the density of states, per eV and atom and averaged over about 0.1 eV, is highest (2.37) at +1.10 eV. Within 1.5 eV of the Fermi level it is lowest (0.70) at −0.30 eV.", "The remaining notes are on the crystal's structure and ground state.", "Another structure of this formula, one from the Materials Project in space group P6_3/mmc, lies 26 meV per atom below the crystal."]}, "run_times": {"this_property": ["Our DFT code, r²SCAN single point with density of states (4 atoms, 672 k-points, 4,004-point k-mesh for the density of states): 1.7 min on 4 vCPUs (Intel Xeon)."]}}